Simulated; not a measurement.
{"formula": "Rb2LiHgBr5", "space_group": "Cmc2_1", "property": "relaxed structure and formation energy", "method": {"name": "r²SCAN+rVV10", "program": "dft"}, "notes": ["A learned potential took the relaxation's first steps, and DFT finished it. No distortion of lower symmetry was looked for, except any that an order of spins or orbitals brings, so the crystal may be unstable against one.", "The values with spin–orbit coupling rest on a further run, with no atom moved. All the others leave it out.", "The hull is built from a list of measured and predicted phases of these elements, in the same method. Most of those were relaxed by a learned potential and then loosely by DFT, which in a few left the potential's cell as it was.", "A label such as Rb1 counts that element's sites, in the structure's order.", "The formation energy is relative to bcc Rb, bcc Li, solid Hg and solid Br₂.", "Our list of phases has no other structure of this formula, so none was compared.", "The gap of a halide in r²SCAN+rVV10 is typically 25 to 35% too narrow, by our tests."], "structure": {"cell": {"a": 4.449, "b": 19.137, "c": 13.49}, "sites": [["Rb", "4a", 0, 0.1124, 0], ["Rb", "4a", 0, 0.1288, 0.3843], ["Li", "4a", 0, 0.432, 0.255], ["Hg", "4a", 0, 0.209, 0.6724], ["Br", "4a", 0, 0.0667, 0.66], ["Br", "4a", 0, 0.288, 0.0349], ["Br", "4a", 0, 0.3064, 0.3219], ["Br", "4a", 0, 0.3466, 0.6903], ["Br", "4a", 0, 0.5008, 0.4071]], "relaxed_in": "r²SCAN+rVV10", "before_relaxation": {"source": "a calculated one from the Alexandria database", "space_group": "Cmc2_1", "cell": {"a": 4.546, "b": 19.677, "c": 14.211}, "sites": [["Rb", "4a", 0, 0.1161, 0], ["Rb", "4a", 0, 0.1266, 0.3896], ["Li", "4a", 0, 0.4249, 0.2676], ["Hg", "4a", 0, 0.2112, 0.6765], ["Br", "4a", 0, 0.0734, 0.6759], ["Br", "4a", 0, 0.2893, 0.0426], ["Br", "4a", 0, 0.3021, 0.3255], ["Br", "4a", 0, 0.3455, 0.6926], ["Br", "4a", 0, 0.4975, 0.409]]}}, "values": {"formation_energy_eV_per_atom": -1.457, "energy_above_hull_meV_per_atom": 16, "cohesive_energy_eV_per_atom": 2.73, "band_gap_eV": 2.42, "gap_is_direct": false, "least_direct_gap_eV": 2.45, "density_g_per_cm3": 4.5, "volume_Å3_per_atom": 31.9, "magnetic_order": "none", "formation_energy_with_spin_orbit_eV_per_atom": -1.452, "band_gap_with_spin_orbit_eV": 2.36, "least_direct_gap_with_spin_orbit_eV": 2.38, "dimensions_of_bonding": 3, "is_polar": true, "nearest_neighbours_Å": {"Li–Br": 2.44, "Hg–Br": 2.64, "Rb–Br": 3.32}, "neighbours": {"Rb1": "8 Br at 3.35 to 4.05 Å [1 more Br at 4.67 Å]", "Rb2": "8 Br at 3.32 to 3.90 Å", "Li": "4 Br (1 at 2.44 and 3 at 2.57 Å) [LiBr₄, with angles of 101, 102, 115 and 120°]", "Hg": "6 Br at 2.64 to 3.02 Å [HgBr₆ octahedron, uneven bonds, angles 82 to 100°]", "Br1": "2 Li at 2.57 Å, 1 Hg at 2.73 Å and 2 Rb at 3.90 and 4.05 Å", "Br2": "2 Hg at 2.90 Å (100° apart) and 3 Rb (1 at 3.39 and 2 at 3.41 Å)", "Br3": "1 Li at 2.57 Å, 2 Hg at 3.02 Å and 3 Rb (1 at 3.50 and 2 at 3.62 Å)", "Br4": "1 Hg at 2.64 Å and 4 Rb (2 at 3.47 and 2 at 3.49 Å)", "Br5": "1 Li at 2.44 Å and 4 Rb (2 at 3.32 and 2 at 3.35 Å)"}, "shortest_distances_of_other_pairs_Å": {"Li–Hg": 3.67}, "lowest_mixture_of_other_formulas": [{"formula": "Rb4HgBr6", "space_group": "R-3c", "share_of_atoms": 0.407, "formation_energy_eV_per_atom": -1.616, "structure_is_by_analogy": true}, {"formula": "RbHgBr3", "space_group": "Pnma", "share_of_atoms": 0.37, "formation_energy_eV_per_atom": -1.157, "structure_is_by_analogy": true}, {"formula": "LiBr", "space_group": "Fm-3m", "share_of_atoms": 0.222, "formation_energy_eV_per_atom": -1.736, "structure_is_from": "the Materials Project"}], "energy_above_that_mixture_meV_per_atom": 16}, "notes_on_the_results": {"notes": ["Through its 4 Br, Li shares edges with 2 Hg, and corners with 2 Li (Li–Br–Li 120°). Through its 6 Br, Hg shares edges with 2 Li and 2 Hg. That count leaves out Rb.", "No moments survive from a start with parallel spins.", "The band gap is indirect, from a point near k = (0.37, 0.92, 0.22) to Γ. The least direct gap lies at Γ. Here k is in the reciprocal axes of the conventional cell."], "on_the_method": {"known_error": "On compounds with a large volume per atom in our tests, it missed measured formation enthalpies by 0.06 eV per atom and volumes by 1.7% on average. Its competing phases and elements may have used any of our builds. Put on one zero, their energies agreed within 0.13 meV per atom in nine of ten, but about one magnetic run in fifty ended in another state."}}, "run_times": {"relaxation_and_ground_state": ["The learned potential PET-MAD, first guess at the structure, which DFT may not use (18 atoms): 17 s on 4 vCPUs (AMD EPYC).", "r²SCAN+rVV10 single point, 2 runs (18 atoms): 19 s (10 k-points) and 84 s (20 k-points, spin-polarised) on 4 vCPUs (Intel Xeon).", "r²SCAN+rVV10 single point (18 atoms, 80 k-points): 16 s on 16 vCPUs (Intel Xeon).", "r²SCAN+rVV10 relaxation (18 atoms, 20 k-points, 6 steps): 16 s on 16 vCPUs (Intel Xeon).", "r²SCAN+rVV10 single point with band energies, 2 runs (18 atoms, 20 k-points): 15 s (bands at 17 k-points) and 27 s (bands at 55 k-points) on 16 vCPUs (Intel Xeon).", "r²SCAN+rVV10+SOC single point with band energies (18 atoms, 10 k-points, bands at 10 k-points): 55 s on 16 vCPUs (Intel Xeon).", "Together these used 42 vCPU-minutes."]}}